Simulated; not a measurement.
{"formula": "GaTe", "space_group": "C2/m", "property": "point defect", "of": {"defect": "F on Te's site", "site": ["Te", "4i", 0.0409, 0, 0.3253]}, "method": {"name": "DD-RSH-CAM supercell at one k-point, with the atoms held where r²SCAN+rVV10 left them after a search in PBEsol, and corrected for its size", "program": "VASP 6.6.1, with our DFT code for the band gap and the permittivities, and pydefect 0.10.1 for the correction", "known_error": "Seventeen donors' levels were 0.19 eV from measured ones on average, but the six deeper than 0.1 eV were 0.4 off and the worst 1.7."}, "notes": ["Charges from +1 to −3 were calculated, in a supercell of 48 atoms whose images lie 10.7 Å apart. There, at one mean-value k-point, away from Γ, VASP relaxed 20 defect structures with PBEsol, and then, with r²SCAN+rVV10, the best at each charge that the defect held. A relaxation stops, often at its first step in the second functional, once it is predicted to gain under 4 meV more in the first or 8 meV in the second, and that gain is counted. One that runs out of steps may have up to 50 meV left. The size correction (after Kumagai and Oba) uses a static permittivity of 7.7 to 12.3 by axis. Of three sites it is on the one that is lowest at a charge of +1, by 0.05 and 0.15 eV in PBEsol. Its other charges were started only there, and on another site its levels may differ.", "Only the nearest neighbours are listed, so longer bonds may be left out.", "The remaining notes are on the crystal's structure and ground state.", "The gap in r²SCAN+rVV10 is typically 20 to 30% too narrow, by our tests."], "caution": "Some of these results are doubtful; see the notes after them.", "values": {"host_band_gap_eV": 1.88, "stable_charges": [1, -1, -3], "transition_levels": [{"charges": "+1/-1", "above_valence_band_eV": 0.85, "below_conduction_band_eV": 1.03}, {"charges": "-1/-3", "above_valence_band_eV": 1.78, "below_conduction_band_eV": 0.1}]}, "structure": {"cell": {"a": 17.595, "b": 4.084, "c": 10.543, "beta": 105.3}, "sites": [["Ga", "4i", 0.0629, 0, 0.0824], ["Ga", "4i", 0.2604, 0, 0.6986], ["Ga", "4i", 0.3623, 0, 0.583], ["Te", "4i", 0.0409, 0, 0.3253], ["Te", "4i", 0.3395, 0, 0.3249], ["Te", "4i", 0.345, 0, 0.9482]], "relaxed_in": "r²SCAN+rVV10", "starting_structure": "a measured one from the Crystallography Open Database"}, "ground_state": {"method": "r²SCAN+rVV10", "program": "our DFT code", "energy_above_hull_meV_per_atom": 0, "magnetic_order": "none"}, "notes_on_the_results": {"notes": ["VASP then ran DD-RSH-CAM on five of the defect's structures and on the perfect cell, with the atoms held. Those are the states that were stable in r²SCAN or might become so, and the hybrid hasn't tested any other charge. The valence-band top is the perfect cell's highest level, moved by r²SCAN's step from its k-point to the true top, and the gap of 1.9 eV is DD-RSH-CAM's by our DFT code. These values leave out spin–orbit coupling, which narrows the ground state's gap by 0.05 eV. DD-RSH-CAM's share of exact exchange falls from 100% at short range to 12% at long range, which is the inverse of the crystal's electronic permittivity, and is half way between at 0.4 Å.", "As the Fermi level rises through the gap, the defect's charge goes from +1 to −1, then −3. (+1/−1) lies 0.85 eV above the valence-band top and 1.03 eV below the conduction-band bottom. It takes more than one electron at once (negative U), and there the charge 0 lies 0.19 eV higher. (−1/−3) lies 1.78 eV above the valence-band top and 0.10 eV below the conduction-band bottom. It takes more than one electron at once (negative U), and there the charge −2 lies 0.36 eV higher.", "Counting from the valence-band top, the study from r²SCAN+rVV10's energies, in HSE06's gap of 1.7 eV, has (+1/−1) at 0.62 eV; (−1/−3) at 1.50 eV. That puts (+1/−1) 1.06 eV and (−1/−3) 0.18 eV below HSE06's conduction-band bottom.", "At a charge of +1, it has 2 Ga at 1.99 to 2.05 Å, where Te had 3 Ga at 2.68 Å (of which 1 Ga is now 3.48 Å away), and lies 1.1 Å off the site. At a charge of −1, it has 2 Ga at 1.92 to 2.16 Å, where Te had 3 Ga at 2.68 Å (of which 1 Ga is now 3.13 Å away), and lies 1.2 Å off the site, and one Ga atom has moved 0.8 Å towards the defect's site. At a charge of −3, it has 1 Ga at 1.84 Å, where Te had 3 Ga at 2.68 Å (of which 2 Ga are now 3.53 to 3.74 Å away), and lies 1.4 Å off the site, and one Ga atom has moved 2.1 Å towards the defect's site.", "At a charge of −3, DD-RSH-CAM leaves a force of 0.9 eV/Å, net of any in the perfect cell, on an atom, so that state might gain up to some tenths of an eV by relaxing.", "That near the conduction-band bottom, and at so high a charge, (−1/−3) may not lie in the gap at all, given the error of the correction for the cell's size."]}, "run_times": {"this_property": ["Our DFT code, r²SCAN DFPT permittivity and Born charges with their ground state (12 atoms, 60 k-points, further k-points of its own for the field's response): 92 s on 16 vCPUs (AMD EPYC).", "Our DFT code, RPA@r²SCAN dielectric matrix at one q-point with its ground state (12 atoms, 3 k-points, 1,524 empty bands, 150 eV screening cutoff): 43 s on 16 vCPUs (AMD EPYC).", "Our DFT code, DD-RSH-CAM single point (12 atoms, 60 k-points): 2.8 min on 32 vCPUs (AMD EPYC).", "Our DFT code, DD-RSH-CAM's screened stand-in single point with band energies (12 atoms, 60 k-points, bands at 5 k-points): 3.8 min on 32 vCPUs (AMD EPYC).", "Our DFT code, r²SCAN single point, 2 runs (12 atoms): 7 s (36 k-points) and 12 s (120 k-points) on 4 vCPUs (AMD EPYC).", "Our DFT code, r²SCAN single point with band energies (12 atoms, 36 k-points, bands at 63 k-points): 13 s on 16 vCPUs (AMD EPYC).", "Our DFT code, r²SCAN single point with band energies, 4 runs (12 atoms): from 7 s (36 k-points, bands at 11 k-points) to 15 s (60 k-points, bands at 4 k-points) on 4 vCPUs (AMD EPYC), summing to 44 s.", "Our DFT code, HSE06 single point with band energies (12 atoms, 60 k-points, bands at 5 k-points): 2.7 min on 32 vCPUs (AMD EPYC).", "Our DFT code, r²SCAN DFPT Γ-point phonons, permittivity and Born charges with their ground state (12 atoms, 60 k-points, further k-points of its own for the field's response): 3.0 min on 16 vCPUs (AMD EPYC).", "pydefect, finite-size charge corrections, 25 runs: 1 to 5 s each on 4 vCPUs, summing to 67 s.", "Its runs, timed or not, include those on the perfect crystal, and the semilocal search for the defect's structures."]}}